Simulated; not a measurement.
{"formula": "CoP2O7", "space_group": "P2_1/c", "property": "orbital make-up of the electronic states", "method": {"name": "r²SCAN+U (U = 2.3 eV on Co), with Löwdin's projections of the states", "program": "our DFT code", "known_error": "In our tests on eleven compounds of Cr to Ni, VASP's U, which acts on other orbitals than our DFT code's, gave the d states 1 to 9 points more of the valence edge, in one made the lowest empty state another band's, and moved the d states' centre up by up to 0.4 eV and the anion's p down by up to 0.6 in the five where those were compared, while another choice of orbitals often changes a share by 10 to 60% of itself."}, "notes": ["Our DFT code projects the states on free atoms' orbitals, made orthogonal by Löwdin's method, and our own script averages over energy, so counts and shares are approximate.", "A shell's centre is the mean energy of the middle 80% of its filled states, over all its element's atoms, and its marks are the means around their 10% and 90% points. Its count includes its share of the bonds, so a formally empty shell has one too.", "What a shell has below the lowest energy that is counted, as in the 2s bands of N, O and F, is left out, so its count can be short.", "Energies are from the valence-band top, and states are counted down to −12 eV. A shell may have gaps between its marks, so its centre is a mean and needn't be a level. Weight in a distant band can pull a mark far out, and the centre too.", "The U lowers the filled states of the shell that it acts on and raises the empty ones, so these figures depend on its size.", "The shares of the highest filled and the lowest empty state are means over any states that are degenerate with them. Those within 0.3 eV can differ, since a flatter band nearby can outweigh that state.", "The rest of the states lies in shells that aren't named, such as most elements' outer s, or in no orbital, as between the atoms. Most metals' empty p shells aren't projected on, so their neighbours' counts and shares take in part of that weight.", "The remaining notes are on the crystal's structure and ground state.", "In our tests on oxides, the gap in r²SCAN with a U missed measured ones by 0.5 eV on average, and was about as often too wide as too narrow.", "r²SCAN+U can choose the wrong magnetic order, or give one to a crystal that really has none."], "caution": "The crystal's structure or ground state is in some doubt; see the notes after the results.", "structure": {"cell": {"a": 7.029, "b": 7.757, "c": 8.915, "beta": 110.12}, "sites": [["Co", "4e", 0.2351, 0.0078, 0.2519], ["P", "4e", 0.1698, 0.7002, 0.4419], ["P", "4e", 0.4292, 0.2406, 0.5584], ["O", "4e", 0.0253, 0.5877, 0.3125], ["O", "4e", 0.1592, 0.6068, 0.9106], ["O", "4e", 0.1628, 0.6769, 0.6104], ["O", "4e", 0.2748, 0.1439, 0.0906], ["O", "4e", 0.3361, 0.1918, 0.3823], ["O", "4e", 0.3828, 0.6393, 0.4326], ["O", "4e", 0.4962, 0.5902, 0.825]], "relaxed_in": "r²SCAN+U (U = 2.3 eV on Co)", "starting_structure": "a calculated one from the Materials Project"}, "values": {"filled_shells": {"Co 3d": {"electrons_per_atom": 6.9, "centre_eV": -3.71, "lower_mark_eV": -6.4, "upper_mark_eV": -1.0}, "P 3p": {"electrons_per_atom": 1.1, "centre_eV": -5.4, "lower_mark_eV": -8.6, "upper_mark_eV": -2.1}, "O 2p": {"electrons_per_atom": 4.9, "centre_eV": -3.08, "lower_mark_eV": -7.1, "upper_mark_eV": -0.6}}, "shares_within_0.3_eV_of_the_valence_band_top_percent": {"O 2p": 92, "Co 3d": 6, "the rest": 1}, "shares_within_0.3_eV_of_the_conduction_band_bottom_percent": {"Co 3d": 67, "O 2p": 28, "P 3p": 2, "the rest": 4}, "shares_of_the_highest_filled_state_percent": {"O 2p": 91, "Co 3d": 7, "the rest": 2}, "shares_of_the_lowest_empty_state_percent": {"Co 3d": 56, "O 2p": 31, "P 3p": 3, "the rest": 10}, "other_spins_edge_below_the_valence_band_top_eV": 0.13, "other_spins_edge_above_the_conduction_band_bottom_eV": 0.08, "top_and_bottom_have_opposite_spins": true}, "ground_state": {"method": "r²SCAN+U", "program": "our DFT code", "energy_above_hull_meV_per_atom": 129, "magnetic_order": "ferromagnetic", "kind_of_order_is_decided_in_this_method": false}, "notes_on_the_results": {"notes": ["The remaining notes are on the crystal's structure and ground state.", "Another structure of this formula, one from the Materials Project in space group P-1, lies 7 meV per atom below the crystal.", "The magnetic order is undecided, since the lowest states are too close to rank with confidence.", "The gap depends on the order: in r²SCAN+U and on the same k-points, another state, with opposed spins and no net moment, has a gap that is 0.16 eV wider.", "The electrons with a U may settle in several states, and this is the lowest that a search found in this cell."]}, "run_times": {"this_property": ["Our DFT code, r²SCAN+U single point with density of states (40 atoms, 48 k-points, 441-point k-mesh for the density of states, spin-polarised): 6.9 min on 16 vCPUs (Intel Xeon)."]}}